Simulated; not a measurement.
{"material": "ScGa₂ on 4H-SiC(000-1)", "family": "contacts to silicon carbide", "design": {"semiconductor": "4H-SiC", "face": "(000-1)", "contact": "ScGa2"}, "name": "ScGa₂ on 4H-SiC(000-1)", "semiconductor": "4H-SiC", "semiconductor_face": "(000-1)", "contact": "ScGa2", "contact_structure": "relaxed from COD 1523235", "contact_space_group": "Imma", "spin": "none, so any magnetic order is left out", "terminating_element": null, "segregated_element": null, "method": "Periodic cells of alternating semiconductor and contact, each with two interfaces and its own orientation of the contact, which takes the strain. The learned potential PET-MAD chose each cell's endings and arrangement. Our DFT code then relaxed all but the semiconductor's middle in r²SCAN (PAW, 480 eV). A barrier joins r²SCAN's Fermi level to the bulk's HSE06 band edges through the electrostatic potential in that middle, with spin–orbit coupling in the valence edge. It is the named face's, and the interface energy is the mean of that face's and the opposite one's. The interface energy is against the bulk semiconductor and the strained contact, whose strain energy is the learned potential's, at the chemical potentials given, which are in the middle of any range that is left free, and against the pure element for any added atoms. That with no reservoir has each cell at the potentials that favour it least, of those that the two crystals allow. A relaxation has settled once its forces are under 0.12 eV/Å and the next step promises under 0.03 eV, or once they are under 0.35 eV/Å and two steps have gained under 0.03 eV.", "check_against_measurements": {"summary": "This method failed its comparison with measurements on such contacts. Against 8 published barriers of cleanly laid or reacted contacts on bare 6H-SiC, it was 0.39 eV off (root mean square), and 0.18 eV too high on average. Seven more, on oxygen-covered 3C-SiC, were 0.71 eV too low. Over all 15, the difference between two contacts was 0.51 eV off, which is worse than the 0.41 eV of predicting none, and had the right sign in only 12 of 23 pairs that differ by 0.2 eV or more. Most compounds, and interface energies, are unchecked. The calculated gaps are 0.11 to 0.14 eV under the measured ones in Hara's thesis (Kyoto University). So these values are this method's, and aren't known to be a real contact's.", "properties": {}}, "notes": ["on this polar face the barrier is rough, as the potential's slope in the semiconductor's middle is followed in a straight line to the face", "every interface is clean and at 0 K; the search lets the outer 3 to 4 Å of each crystal mix, which for a reactive metal can take up most or all of the contact, as that may be only 11 Å thick", "the search is short and can miss the lowest arrangement, and the barriers have no image lowering or band bending", "the k-mesh is shifted to leave out the zone's centre, so states at a band's very edge aren't sampled; a negative barrier means that the Fermi level lies in the band, and its size is rough", "VASP supplied the band edges' small steps from the k-mesh to the true extrema, and the spin–orbit shift", "the search could add or remove outer atoms, so the element that meets the contact needn't be the one that usually ends this face"], "electron_barrier_eV": 1.36, "hole_barrier_eV": 1.78, "hse06_band_gap_eV": 3.14, "interface_energy_J_per_m2": 1.48, "interface_energy_with_no_reservoir_J_per_m2": 2.02, "values_are": "means over the cells", "cells_without_a_result": 0, "barrier_standard_error_eV": 0.14, "barrier_standard_error_is": "from the 0.27 eV by which such a contact's cells usually scatter", "chemical_potentials_against_the_elements_eV": {"Si": -0.36, "C": -0.36, "Sc": -0.96, "Ga": -0.48}, "cells": [{"contact_face": "(101)", "contact_strains_percent": [2.3, -4.2], "area_angstrom2": 57.4, "formula": "C63Ga23Sc17Si63", "electron_barrier_eV": 1.33, "hole_barrier_eV": 1.8, "interface_energy_J_per_m2": 1.46, "rough_electron_barrier_at_the_opposite_face_eV": 1.07, "k_mesh": [6, 4, 1], "largest_force_eV_per_angstrom": 0.08, "relaxation_settled": true, "thickest_mixed_layer_angstrom": 0.0, "contact_atoms": 40, "contact_atoms_over_3.6_angstrom_from_the_semiconductors": 26, "structure_from_the_learned_potential": {"lattice_angstrom": [[4.614, 2.664, 0.0], [-7.689, 7.991, 0.0], [-2.953, 1.688, 35.691]], "species": ["Ga", "Ga", "Ga", "Ga", "Ga", "Ga", "Ga", "Sc", "Sc", "Sc", "Sc", "Si", "Si", "Si", "Si", "Si", "Si", "Si", "C", "C", "C", "C", "C", "C", "C", "Si", "Si", "Si", "Si", "Si", "Si", "Si", "C", "C", "C", "C", "C", "C", "C", "Si", "Si", "Si", "Si", "Si", "Si", "Si", "C", "C", "C", "C", "C", "C", "C", "Si", "Si", "Si", "Si", "Si", "Si", "Si", "C", "C", "C", "C", "C", "C", "C", "Si", "Si", "Si", "Si", "Si", "Si", "Si", "C", "C", "C", "C", "C", "C", "C", "Si", "Si", "Si", "Si", "Si", "Si", "Si", "C", "C", "C", "C", "C", "C", "C", "Si", "Si", "Si", "Si", "Si", "Si", "Si", "C", "C", "C", "C", "C", "C", "C", "Si", "Si", "Si", "Si", "Si", "Si", "Si", "C", "C", "C", "C", "C", "C", "C", "Si", "Si", "Si", "Si", "Si", "Si", "Si", "C", "C", "C", "C", "C", "C", "C", "Sc", "Sc", "Sc", "Sc", "Sc", "Ga", "Ga", "Ga", "Ga", "Ga", "Ga", "Ga", "Ga", "Sc", "Sc", "Sc", "Sc", "Ga", "Ga", "Ga", "Ga", "Ga", "Ga", "Ga", "Ga", "Sc", "Sc", "Sc", "Sc"], "cartesian_positions_angstrom": [[-4.569, 8.62, -14.733], [-2.156, 7.386, -14.63], [-0.459, 1.99, -14.659], [1.539, 5.549, -14.206], [-5.147, 6.634, -13.328], [-2.806, 5.279, -13.105], [3.034, 3.553, -12.583], [-0.559, 6.673, -12.53], [-0.068, 3.653, -12.527], [1.426, 1.023, -12.509], [-3.104, 8.874, -12.424], [-3.043, 5.324, -10.468], [-4.645, 7.971, -10.414], [-1.555, 2.624, -10.386], [-1.528, 8.012, -10.365], [0.042, 5.311, -10.342], [4.567, 2.687, -10.358], [1.541, 2.696, -10.344], [1.519, 0.897, -9.794], [-1.523, 6.219, -9.795], [-3.095, 8.882, -9.798], [-4.584, 6.212, -9.789], [-0.016, 3.537, -9.762], [-3.046, 3.564, -9.761], [3.06, 3.553, -9.686], [-4.599, 6.213, -7.886], [-1.532, 6.217, -7.881], [-3.08, 8.879, -7.883], [-3.068, 3.563, -7.868], [-6.156, 8.883, -7.874], [-0.006, 3.551, -7.857], [3.07, 3.556, -7.823], [-6.15, 7.102, -7.28], [-3.07, 7.107, -7.267], [0.002, 7.107, -7.263], [-1.536, 4.447, -7.251], [-4.616, 9.759, -7.253], [1.528, 4.449, -7.247], [0.003, 1.778, -7.243], [0.003, 1.778, -5.343], [-6.151, 7.104, -5.362], [-4.614, 9.763, -5.349], [-0.0, 7.107, -5.356], [-3.074, 7.106, -5.358], [1.533, 4.445, -5.346], [-1.538, 4.445, -5.349], [1.538, 0.885, -4.724], [-4.613, 6.218, -4.731], [-3.073, 8.88, -4.728], [-3.076, 3.556, -4.724], [-1.538, 6.22, -4.726], [3.074, 3.552, -4.726], [-0.002, 3.554, -4.72], [1.538, 0.888, -2.832], [-4.614, 6.215, -2.832], [-3.076, 8.879, -2.832], [-3.076, 3.552, -2.832], [-1.538, 6.215, -2.832], [3.076, 3.552, -2.832], [0.0, 3.552, -2.832], [-4.614, 7.991, -2.209], [-3.076, 5.327, -2.209], [-1.538, 7.991, -2.209], [-1.538, 2.664, -2.209], [0.0, 5.327, -2.209], [0.0, 0.0, -2.209], [1.538, 2.664, -2.209], [-4.614, 7.991, -0.315], [-3.076, 5.327, -0.315], [-1.538, 7.991, -0.315], [-1.538, 2.664, -0.315], [0.0, 5.327, -0.315], [0.0, 0.0, -0.315], [1.538, 2.664, -0.315], [1.538, 0.888, 0.315], [-4.614, 6.215, 0.315], [-3.076, 8.879, 0.315], [-3.076, 3.552, 0.315], [-1.538, 6.215, 0.315], [3.076, 3.552, 0.315], [0.0, 3.552, 0.315], [1.538, 0.888, 2.203], [-4.614, 6.215, 2.203], [-3.076, 8.879, 2.203], [-3.076, 3.552, 2.203], [-1.538, 6.215, 2.203], [3.076, 3.552, 2.203], [0.0, 3.552, 2.203], [0.0, 1.776, 2.826], [-6.152, 7.103, 2.826], [-4.614, 9.767, 2.826], [0.0, 7.103, 2.826], [-3.076, 7.103, 2.826], [1.538, 4.44, 2.826], [-1.538, 4.44, 2.826], [-0.003, 1.776, 4.72], [-6.152, 7.101, 4.718], [-4.615, 9.767, 4.721], [0.005, 7.103, 4.721], [-3.073, 7.104, 4.72], [1.535, 4.438, 4.723], [-1.538, 4.44, 4.72], [1.536, 0.882, 5.346], [-4.611, 6.217, 5.355], [-3.076, 8.876, 5.357], [-3.074, 3.551, 5.361], [-1.532, 6.216, 5.354], [3.073, 3.552, 5.354], [-0.007, 3.552, 5.355], [-6.165, 8.866, 7.226], [-1.517, 6.215, 7.235], [-4.605, 6.225, 7.236], [-0.017, 3.546, 7.243], [-3.08, 8.879, 7.244], [3.068, 3.549, 7.243], [-3.066, 3.544, 7.251], [1.518, 2.647, 7.822], [-3.062, 5.342, 7.846], [-1.524, 7.988, 7.856], [-3.084, 10.647, 7.862], [-4.62, 7.993, 7.879], [0.009, 5.326, 7.887], [-1.542, 2.656, 7.892], [1.473, 2.623, 9.693], [-3.007, 5.317, 9.718], [-1.502, 8.035, 9.732], [4.542, 2.672, 9.766], [-4.67, 8.055, 9.778], [0.075, 5.293, 9.797], [-1.555, 2.598, 9.83], [2.988, 3.475, 10.386], [-3.051, 8.883, 10.414], [-4.596, 6.23, 10.429], [-3.035, 3.606, 10.429], [0.006, 3.52, 10.443], [1.468, 0.885, 10.443], [-1.482, 6.22, 10.466], [-3.129, 7.147, 11.819], [0.075, 7.119, 12.01], [-1.282, 4.221, 12.185], [1.886, 2.771, 12.277], [-6.676, 7.466, 12.297], [-0.506, 1.798, 13.504], [1.536, 5.392, 13.666], [-4.479, 8.535, 13.784], [-1.93, 7.661, 14.031], [-2.812, 5.204, 14.482], [0.595, 3.58, 14.96], [-5.018, 6.485, 15.094], [3.276, 2.682, 14.997], [1.225, 0.902, 16.005], [-0.316, 6.243, 15.933], [-3.148, 8.252, 16.533], [-1.726, 2.879, 16.353], [-5.264, 6.528, 17.57], [0.768, 3.964, 17.432], [-2.711, 5.496, 17.239], [3.325, 2.823, 17.456], [0.118, 1.889, 18.545], [-1.476, 7.213, 18.833], [-5.086, 8.773, 18.626], [1.04, 6.22, 18.56], [-2.574, 9.803, 19.694], [-1.035, 4.552, 19.762], [-3.934, 6.519, 20.197], [2.322, 3.861, 20.017]]}, "structure_relaxed_in_r2scan": {"lattice_angstrom": [[4.614, 2.664, 0.0], [-7.689, 7.991, 0.0], [-2.966, 1.695, 35.682]], "species": ["Ga", "Ga", "Ga", "Ga", "Ga", "Ga", "Ga", "Sc", "Sc", "Sc", "Sc", "Si", "Si", "Si", "Si", "Si", "Si", "Si", "C", "C", "C", "C", "C", "C", "C", "Si", "Si", "Si", "Si", "Si", "Si", "Si", "C", "C", "C", "C", "C", "C", "C", "Si", "Si", "Si", "Si", "Si", "Si", "Si", "C", "C", "C", "C", "C", "C", "C", "Si", "Si", "Si", "Si", "Si", "Si", "Si", "C", "C", "C", "C", "C", "C", "C", "Si", "Si", "Si", "Si", "Si", "Si", "Si", "C", "C", "C", "C", "C", "C", "C", "Si", "Si", "Si", "Si", "Si", "Si", "Si", "C", "C", "C", "C", "C", "C", "C", "Si", "Si", "Si", "Si", "Si", "Si", "Si", "C", "C", "C", "C", "C", "C", "C", "Si", "Si", "Si", "Si", "Si", "Si", "Si", "C", "C", "C", "C", "C", "C", "C", "Si", "Si", "Si", "Si", "Si", "Si", "Si", "C", "C", "C", "C", "C", "C", "C", "Sc", "Sc", "Sc", "Sc", "Sc", "Ga", "Ga", "Ga", "Ga", "Ga", "Ga", "Ga", "Ga", "Sc", "Sc", "Sc", "Sc", "Ga", "Ga", "Ga", "Ga", "Ga", "Ga", "Ga", "Ga", "Sc", "Sc", "Sc", "Sc"], "cartesian_positions_angstrom": [[-4.529, 8.591, -14.747], [-2.15, 7.373, -14.634], [-0.397, 2.033, -14.66], [1.56, 5.575, -14.252], [-5.16, 6.651, -13.372], [-2.746, 5.299, -13.096], [3.047, 3.561, -12.727], [-0.484, 6.685, -12.616], [-0.054, 3.669, -12.518], [1.44, 1.039, -12.527], [-3.072, 8.845, -12.418], [-3.043, 5.323, -10.449], [-4.658, 7.961, -10.421], [-1.57, 2.613, -10.407], [-1.515, 7.978, -10.383], [0.02, 5.329, -10.351], [4.554, 2.687, -10.388], [1.527, 2.692, -10.358], [1.51, 0.89, -9.796], [-1.536, 6.209, -9.738], [-3.093, 8.872, -9.814], [-4.592, 6.207, -9.775], [-0.026, 3.541, -9.765], [-3.056, 3.558, -9.75], [3.051, 3.545, -9.692], [-4.604, 6.212, -7.881], [-1.536, 6.214, -7.858], [-3.081, 8.875, -7.897], [-3.069, 3.559, -7.863], [-6.161, 8.88, -7.882], [-0.014, 3.55, -7.863], [3.064, 3.55, -7.835], [-6.155, 7.101, -7.274], [-3.076, 7.108, -7.254], [0.002, 7.106, -7.248], [-1.538, 4.441, -7.233], [-4.618, 9.755, -7.254], [1.525, 4.442, -7.241], [-0.002, 1.775, -7.243], [0.002, 1.776, -5.347], [-6.153, 7.102, -5.362], [-4.615, 9.76, -5.353], [-0.0, 7.106, -5.352], [-3.076, 7.107, -5.355], [1.532, 4.442, -5.346], [-1.539, 4.44, -5.344], [1.538, 0.884, -4.725], [-4.614, 6.218, -4.727], [-3.075, 8.88, -4.725], [-3.078, 3.553, -4.719], [-1.539, 6.218, -4.722], [3.074, 3.549, -4.726], [-0.002, 3.551, -4.718], [1.538, 0.888, -2.832], [-4.614, 6.215, -2.832], [-3.076, 8.879, -2.832], [-3.076, 3.552, -2.832], [-1.538, 6.215, -2.832], [3.076, 3.552, -2.832], [0.0, 3.552, -2.832], [-4.614, 7.991, -2.209], [-3.076, 5.327, -2.209], [-1.538, 7.991, -2.209], [-1.538, 2.664, -2.209], [0.0, 5.327, -2.209], [0.0, 0.0, -2.209], [1.538, 2.664, -2.209], [-4.614, 7.991, -0.315], [-3.076, 5.327, -0.315], [-1.538, 7.991, -0.315], [-1.538, 2.664, -0.315], [0.0, 5.327, -0.315], [0.0, 0.0, -0.315], [1.538, 2.664, -0.315], [1.538, 0.888, 0.315], [-4.614, 6.215, 0.315], [-3.076, 8.879, 0.315], [-3.076, 3.552, 0.315], [-1.538, 6.215, 0.315], [3.076, 3.552, 0.315], [0.0, 3.552, 0.315], [1.538, 0.888, 2.203], [-4.614, 6.215, 2.203], [-3.076, 8.879, 2.203], [-3.076, 3.552, 2.203], [-1.538, 6.215, 2.203], [3.076, 3.552, 2.203], [0.0, 3.552, 2.203], [0.0, 1.776, 2.826], [-6.152, 7.103, 2.826], [-4.614, 9.767, 2.826], [0.0, 7.103, 2.826], [-3.076, 7.103, 2.826], [1.538, 4.44, 2.826], [-1.538, 4.44, 2.826], [-0.001, 1.773, 4.721], [-6.152, 7.098, 4.719], [-4.613, 9.763, 4.722], [0.005, 7.101, 4.722], [-3.072, 7.101, 4.722], [1.537, 4.436, 4.724], [-1.537, 4.436, 4.721], [1.538, 0.878, 5.344], [-4.611, 6.214, 5.355], [-3.075, 8.872, 5.357], [-3.073, 3.548, 5.359], [-1.53, 6.213, 5.352], [3.076, 3.549, 5.351], [-0.004, 3.551, 5.353], [-6.163, 8.863, 7.227], [-1.516, 6.211, 7.238], [-4.604, 6.221, 7.242], [-0.012, 3.541, 7.244], [-3.077, 8.875, 7.25], [3.07, 3.543, 7.242], [-3.063, 3.541, 7.254], [1.521, 2.643, 7.822], [-3.058, 5.338, 7.85], [-1.522, 7.981, 7.862], [-3.08, 10.644, 7.857], [-4.618, 7.99, 7.877], [0.01, 5.324, 7.883], [-1.538, 2.65, 7.886], [1.491, 2.618, 9.693], [-3.012, 5.305, 9.724], [-1.508, 8.027, 9.742], [4.552, 2.669, 9.763], [-4.677, 8.048, 9.78], [0.073, 5.284, 9.791], [-1.539, 2.585, 9.817], [3.003, 3.47, 10.379], [-3.054, 8.872, 10.406], [-4.591, 6.212, 10.424], [-3.038, 3.59, 10.417], [0.016, 3.517, 10.434], [1.474, 0.882, 10.448], [-1.489, 6.208, 10.479], [-3.16, 7.149, 11.808], [0.064, 7.105, 12.016], [-1.336, 4.183, 12.158], [1.823, 2.79, 12.282], [-6.819, 7.505, 12.367], [-0.533, 1.849, 13.589], [1.506, 5.41, 13.684], [-4.502, 8.603, 13.755], [-1.968, 7.667, 14.051], [-2.789, 5.2, 14.495], [0.661, 3.592, 15.013], [-5.017, 6.522, 15.025], [3.25, 2.692, 15.026], [1.204, 0.893, 16.004], [-0.312, 6.293, 15.958], [-3.144, 8.289, 16.553], [-1.715, 2.876, 16.351], [-5.256, 6.568, 17.518], [0.752, 4.016, 17.466], [-2.724, 5.527, 17.233], [3.345, 2.827, 17.488], [0.104, 1.931, 18.537], [-1.447, 7.257, 18.789], [-5.072, 8.785, 18.63], [1.08, 6.258, 18.581], [-2.577, 9.805, 19.744], [-0.985, 4.571, 19.799], [-3.901, 6.54, 20.149], [2.32, 3.894, 20.031]]}}, {"contact_face": "(011)", "contact_strains_percent": [3.8, 0.3], "area_angstrom2": 65.5, "formula": "C72Ga40Sc23Si72", "electron_barrier_eV": 1.59, "hole_barrier_eV": 1.55, "interface_energy_J_per_m2": 1.47, "rough_electron_barrier_at_the_opposite_face_eV": 1.46, "k_mesh": [4, 4, 1], "largest_force_eV_per_angstrom": 0.045, "relaxation_settled": true, "thickest_mixed_layer_angstrom": 0.0, "contact_atoms": 63, "contact_atoms_over_3.6_angstrom_from_the_semiconductors": 45, "structure_from_the_learned_potential": {"lattice_angstrom": [[6.152, 5.327, 0.0], [-6.152, 5.327, 0.0], [-0.014, -4.812, 40.478]], "species": ["Sc", "Ga", "Ga", "Sc", "Sc", "Ga", "Sc", "Sc", "Sc", "Ga", "Ga", "Ga", "Ga", "Ga", "Sc", "Si", "Si", "Si", "Si", "Si", "Si", "Si", "Si", "C", "C", "C", "C", "C", "C", "C", "C", "Si", "Si", "Si", "Si", "Si", "Si", "Si", "Si", "C", "C", "C", "C", "C", "C", "C", "C", "Si", "Si", "Si", "Si", "Si", "Si", "Si", "Si", "C", "C", "C", "C", "C", "C", "C", "C", "Si", "Si", "Si", "Si", "Si", "Si", "Si", "Si", "C", "C", "C", "C", "C", "C", "C", "C", "Si", "Si", "Si", "Si", "Si", "Si", "Si", "Si", "C", "C", "C", "C", "C", "C", "C", "C", "Si", "Si", "Si", "Si", "Si", "Si", "Si", "Si", "C", "C", "C", "C", "C", "C", "C", "C", "Si", "Si", "Si", "Si", "Si", "Si", "Si", "Si", "C", "C", "C", "C", "C", "C", "C", "C", "Si", "Si", "Si", "Si", "Si", "Si", "Si", "Si", "C", "C", "C", "C", "C", "C", "C", "C", "Si", "Si", "Si", "Si", "Si", "Si", "Si", "Si", "C", "C", "C", "C", "C", "C", "C", "C", "Sc", "Sc", "Sc", "Ga", "Ga", "Sc", "Ga", "Ga", "Ga", "Ga", "Ga", "Ga", "Sc", "Ga", "Ga", "Sc", "Sc", "Ga", "Sc", "Sc", "Sc", "Ga", "Ga", "Ga", "Ga", "Ga", "Ga", "Ga", "Ga", "Ga", "Ga", "Ga", "Ga", "Sc", "Sc", "Sc", "Sc", "Sc", "Sc", "Ga", "Ga", "Ga", "Ga", "Ga", "Ga", "Ga", "Ga", "Ga"], "cartesian_positions_angstrom": [[-1.537, 6.809, -15.248], [-3.554, 4.67, -15.224], [0.486, 4.67, -15.221], [0.499, 1.501, -15.177], [2.583, 6.827, -15.18], [4.621, 4.644, -14.966], [-1.546, 3.84, -13.235], [2.402, 4.032, -13.099], [0.692, 9.35, -13.093], [-3.375, 6.103, -12.994], [0.289, 6.084, -12.988], [-1.532, 7.827, -12.796], [0.65, 2.117, -12.582], [2.422, 7.41, -12.579], [4.624, 6.011, -12.489], [-1.533, 2.692, -10.452], [3.02, 5.323, -10.423], [-6.09, 5.319, -10.422], [0.005, 5.335, -10.425], [-3.078, 5.335, -10.425], [-1.537, 8.013, -10.385], [1.515, 2.657, -10.341], [1.564, 7.982, -10.341], [4.616, 6.208, -9.86], [-1.537, 6.222, -9.793], [3.062, 3.55, -9.767], [0.016, 8.876, -9.766], [-3.057, 3.57, -9.754], [-0.015, 3.571, -9.75], [-4.593, 6.209, -9.735], [1.52, 6.208, -9.734], [4.615, 6.216, -7.92], [-1.537, 6.217, -7.877], [3.071, 3.553, -7.868], [0.007, 8.879, -7.867], [-3.068, 3.563, -7.865], [-0.006, 3.564, -7.864], [-4.604, 6.212, -7.855], [1.53, 6.211, -7.854], [4.614, 4.446, -7.275], [-0.005, 1.776, -7.271], [3.082, 7.103, -7.272], [-0.005, 7.105, -7.249], [-3.07, 7.106, -7.249], [-4.611, 4.437, -7.244], [1.537, 4.437, -7.243], [-1.538, 4.45, -7.242], [-0.004, 1.776, -5.362], [1.538, 4.44, -5.348], [-4.613, 4.44, -5.349], [-3.073, 7.106, -5.35], [4.614, 4.445, -5.362], [3.08, 7.104, -5.362], [-1.538, 4.445, -5.348], [-0.002, 7.106, -5.35], [-4.615, 6.218, -4.726], [3.078, 3.555, -4.724], [-3.074, 3.551, -4.723], [-1.538, 6.218, -4.718], [-0.002, 8.882, -4.725], [4.614, 6.216, -4.726], [-0.001, 3.551, -4.723], [1.54, 6.219, -4.726], [-4.614, 6.215, -2.832], [3.076, 3.552, -2.832], [-3.076, 3.552, -2.832], [-1.538, 6.215, -2.832], [0.0, 8.879, -2.832], [4.614, 6.215, -2.832], [0.0, 3.552, -2.832], [1.538, 6.215, -2.832], [-3.076, 5.327, -2.209], [-1.538, 7.991, -2.209], [-1.538, 2.664, -2.209], [0.0, 5.327, -2.209], [1.538, 7.991, -2.209], [0.0, 0.0, -2.209], [1.538, 2.664, -2.209], [3.076, 5.327, -2.209], [-3.076, 5.327, -0.315], [-1.538, 7.991, -0.315], [-1.538, 2.664, -0.315], [0.0, 5.327, -0.315], [1.538, 7.991, -0.315], [0.0, 0.0, -0.315], [1.538, 2.664, -0.315], [3.076, 5.327, -0.315], [-4.614, 6.215, 0.315], [3.076, 3.552, 0.315], [-3.076, 3.552, 0.315], [-1.538, 6.215, 0.315], [0.0, 8.879, 0.315], [4.614, 6.215, 0.315], [0.0, 3.552, 0.315], [1.538, 6.215, 0.315], [-4.614, 6.215, 2.203], [3.076, 3.552, 2.203], [-3.076, 3.552, 2.203], [-1.538, 6.215, 2.203], [0.0, 8.879, 2.203], [4.614, 6.215, 2.203], [0.0, 3.552, 2.203], [1.538, 6.215, 2.203], [0.0, 1.776, 2.826], [1.538, 4.44, 2.826], [-4.614, 4.44, 2.826], [-3.076, 7.103, 2.826], [4.614, 4.44, 2.826], [3.076, 7.103, 2.826], [-1.538, 4.44, 2.826], [0.0, 7.103, 2.826], [-0.001, 1.771, 4.727], [1.536, 4.441, 4.722], [-4.612, 4.441, 4.722], [-3.078, 7.104, 4.722], [4.614, 4.441, 4.722], [3.076, 7.099, 4.727], [-1.538, 4.439, 4.717], [0.002, 7.104, 4.722], [-4.613, 6.213, 5.362], [3.074, 3.555, 5.349], [-3.072, 3.55, 5.352], [-1.538, 6.214, 5.342], [0.002, 8.882, 5.349], [4.613, 6.212, 5.37], [-0.004, 3.549, 5.352], [1.537, 6.213, 5.361], [-1.538, 6.208, 7.222], [-3.075, 3.551, 7.237], [-0.002, 3.551, 7.237], [3.071, 3.56, 7.236], [0.004, 8.887, 7.236], [1.535, 6.211, 7.257], [-4.612, 6.211, 7.258], [4.613, 6.199, 7.27], [-1.538, 7.988, 7.816], [1.537, 7.998, 7.85], [1.538, 2.671, 7.85], [-3.062, 5.321, 7.86], [-0.015, 5.321, 7.86], [-1.539, 2.658, 7.878], [3.072, 5.321, 7.893], [0.003, 10.648, 7.894], [-1.538, 7.962, 9.693], [1.535, 8.001, 9.748], [1.541, 2.675, 9.746], [-1.538, 2.641, 9.769], [-0.037, 5.316, 9.768], [-3.038, 5.315, 9.768], [3.01, 5.344, 9.821], [-6.084, 5.345, 9.822], [1.48, 6.24, 10.36], [-4.554, 6.241, 10.359], [0.005, 3.536, 10.413], [-3.082, 3.536, 10.415], [-0.015, 8.845, 10.42], [3.091, 3.518, 10.422], [-1.538, 6.245, 10.44], [4.613, 6.187, 10.453], [4.616, 4.347, 11.89], [0.238, 6.992, 12.028], [-3.313, 6.998, 12.025], [-3.628, 3.991, 12.406], [0.521, 3.989, 12.407], [-1.559, 2.064, 12.427], [2.501, 5.244, 13.409], [-5.592, 5.256, 13.418], [-1.55, 5.006, 13.452], [-1.543, 7.608, 14.206], [2.459, 7.588, 14.377], [0.593, 2.268, 14.378], [4.603, 5.657, 15.282], [2.623, 3.405, 15.3], [0.437, 8.735, 15.3], [0.446, 5.662, 15.379], [-3.54, 5.667, 15.383], [-1.55, 3.295, 15.412], [2.521, 7.986, 17.308], [0.53, 2.66, 17.311], [-1.549, 7.954, 17.274], [-1.548, 4.896, 17.43], [2.561, 4.914, 17.389], [-5.655, 4.915, 17.393], [4.604, 6.122, 18.239], [-3.602, 6.103, 18.269], [0.506, 6.102, 18.268], [-1.548, 3.113, 19.44], [2.557, 3.129, 19.415], [0.5, 8.455, 19.416], [4.606, 4.337, 20.263], [-3.596, 4.328, 20.282], [0.504, 4.327, 20.28], [0.506, 1.239, 20.369], [-1.55, 6.568, 20.362], [2.547, 6.565, 20.369], [-1.549, 3.613, 22.328], [2.557, 3.578, 22.282], [0.496, 8.905, 22.282], [0.507, 5.821, 22.412], [4.604, 5.842, 22.386], [-3.603, 5.822, 22.413], [0.508, 1.723, 23.238], [-1.547, 7.02, 23.198], [2.545, 7.052, 23.237], [0.487, 4.062, 24.423], [4.603, 3.984, 24.374], [-3.584, 4.064, 24.425]]}, "structure_relaxed_in_r2scan": {"lattice_angstrom": [[6.152, 5.327, 0.0], [-6.152, 5.327, 0.0], [-0.008, -4.862, 40.559]], "species": ["Sc", "Ga", "Ga", "Sc", "Sc", "Ga", "Sc", "Sc", "Sc", "Ga", "Ga", "Ga", "Ga", "Ga", "Sc", "Si", "Si", "Si", "Si", "Si", "Si", "Si", "Si", "C", "C", "C", "C", "C", "C", "C", "C", "Si", "Si", "Si", "Si", "Si", "Si", "Si", "Si", "C", "C", "C", "C", "C", "C", "C", "C", "Si", "Si", "Si", "Si", "Si", "Si", "Si", "Si", "C", "C", "C", "C", "C", "C", "C", "C", "Si", "Si", "Si", "Si", "Si", "Si", "Si", "Si", "C", "C", "C", "C", "C", "C", "C", "C", "Si", "Si", "Si", "Si", "Si", "Si", "Si", "Si", "C", "C", "C", "C", "C", "C", "C", "C", "Si", "Si", "Si", "Si", "Si", "Si", "Si", "Si", "C", "C", "C", "C", "C", "C", "C", "C", "Si", "Si", "Si", "Si", "Si", "Si", "Si", "Si", "C", "C", "C", "C", "C", "C", "C", "C", "Si", "Si", "Si", "Si", "Si", "Si", "Si", "Si", "C", "C", "C", "C", "C", "C", "C", "C", "Si", "Si", "Si", "Si", "Si", "Si", "Si", "Si", "C", "C", "C", "C", "C", "C", "C", "C", "Sc", "Sc", "Sc", "Ga", "Ga", "Sc", "Ga", "Ga", "Ga", "Ga", "Ga", "Ga", "Sc", "Ga", "Ga", "Sc", "Sc", "Ga", "Sc", "Sc", "Sc", "Ga", "Ga", "Ga", "Ga", "Ga", "Ga", "Ga", "Ga", "Ga", "Ga", "Ga", "Ga", "Sc", "Sc", "Sc", "Sc", "Sc", "Sc", "Ga", "Ga", "Ga", "Ga", "Ga", "Ga", "Ga", "Ga", "Ga"], "cartesian_positions_angstrom": [[-1.538, 6.912, -15.254], [-3.548, 4.781, -15.266], [0.471, 4.779, -15.263], [0.476, 1.578, -15.209], [2.6, 6.906, -15.211], [4.615, 4.754, -15.016], [-1.546, 3.872, -13.178], [2.373, 4.124, -13.158], [0.709, 9.447, -13.157], [-3.338, 6.161, -12.998], [0.254, 6.154, -12.995], [-1.538, 7.916, -12.75], [0.678, 2.138, -12.633], [2.394, 7.451, -12.632], [4.617, 6.02, -12.435], [-1.536, 2.702, -10.458], [3.012, 5.275, -10.427], [-6.086, 5.273, -10.427], [-0.005, 5.327, -10.423], [-3.07, 5.327, -10.422], [-1.537, 7.985, -10.349], [1.5, 2.648, -10.365], [1.578, 7.975, -10.365], [4.615, 6.192, -9.876], [-1.538, 6.203, -9.765], [3.059, 3.518, -9.741], [0.018, 8.845, -9.741], [-3.066, 3.566, -9.74], [-0.008, 3.566, -9.74], [-4.598, 6.197, -9.746], [1.524, 6.197, -9.746], [4.614, 6.205, -7.933], [-1.538, 6.203, -7.862], [3.067, 3.536, -7.858], [0.01, 8.863, -7.858], [-3.069, 3.556, -7.862], [-0.006, 3.556, -7.862], [-4.606, 6.201, -7.863], [1.532, 6.201, -7.863], [4.614, 4.436, -7.271], [-0.006, 1.766, -7.272], [3.083, 7.093, -7.272], [-0.002, 7.091, -7.236], [-3.073, 7.091, -7.236], [-4.612, 4.43, -7.235], [1.537, 4.43, -7.234], [-1.538, 4.436, -7.229], [-0.005, 1.77, -5.363], [1.538, 4.435, -5.347], [-4.613, 4.435, -5.347], [-3.074, 7.098, -5.346], [4.614, 4.44, -5.362], [3.081, 7.097, -5.363], [-1.538, 4.436, -5.344], [-0.001, 7.098, -5.346], [-4.616, 6.213, -4.723], [3.079, 3.549, -4.723], [-3.075, 3.545, -4.721], [-1.538, 6.211, -4.714], [-0.002, 8.877, -4.723], [4.614, 6.212, -4.726], [0.0, 3.545, -4.721], [1.54, 6.214, -4.722], [-4.614, 6.215, -2.832], [3.076, 3.552, -2.832], [-3.076, 3.552, -2.832], [-1.538, 6.215, -2.832], [0.0, 8.879, -2.832], [4.614, 6.215, -2.832], [0.0, 3.552, -2.832], [1.538, 6.215, -2.832], [-3.076, 5.327, -2.209], [-1.538, 7.991, -2.209], [-1.538, 2.664, -2.209], [0.0, 5.327, -2.209], [1.538, 7.991, -2.209], [0.0, 0.0, -2.209], [1.538, 2.664, -2.209], [3.076, 5.327, -2.209], [-3.076, 5.327, -0.315], [-1.538, 7.991, -0.315], [-1.538, 2.664, -0.315], [0.0, 5.327, -0.315], [1.538, 7.991, -0.315], [0.0, 0.0, -0.315], [1.538, 2.664, -0.315], [3.076, 5.327, -0.315], [-4.614, 6.215, 0.315], [3.076, 3.552, 0.315], [-3.076, 3.552, 0.315], [-1.538, 6.215, 0.315], [0.0, 8.879, 0.315], [4.614, 6.215, 0.315], [0.0, 3.552, 0.315], [1.538, 6.215, 0.315], [-4.614, 6.215, 2.203], [3.076, 3.552, 2.203], [-3.076, 3.552, 2.203], [-1.538, 6.215, 2.203], [0.0, 8.879, 2.203], [4.614, 6.215, 2.203], [0.0, 3.552, 2.203], [1.538, 6.215, 2.203], [0.0, 1.776, 2.826], [1.538, 4.44, 2.826], [-4.614, 4.44, 2.826], [-3.076, 7.103, 2.826], [4.614, 4.44, 2.826], [3.076, 7.103, 2.826], [-1.538, 4.44, 2.826], [0.0, 7.103, 2.826], [-0.001, 1.771, 4.724], [1.535, 4.439, 4.719], [-4.612, 4.439, 4.719], [-3.078, 7.103, 4.719], [4.613, 4.44, 4.719], [3.076, 7.098, 4.724], [-1.538, 4.437, 4.714], [0.001, 7.103, 4.719], [-4.613, 6.212, 5.357], [3.073, 3.554, 5.344], [-3.072, 3.548, 5.348], [-1.538, 6.212, 5.337], [0.002, 8.881, 5.344], [4.613, 6.212, 5.364], [-0.004, 3.548, 5.348], [1.536, 6.212, 5.357], [-1.539, 6.206, 7.217], [-3.074, 3.55, 7.234], [-0.004, 3.55, 7.234], [3.07, 3.556, 7.229], [0.003, 8.884, 7.229], [1.533, 6.211, 7.251], [-4.611, 6.211, 7.251], [4.613, 6.201, 7.26], [-1.539, 7.986, 7.81], [1.538, 7.997, 7.844], [1.536, 2.67, 7.844], [-3.061, 5.321, 7.857], [-0.017, 5.321, 7.857], [-1.539, 2.656, 7.874], [3.071, 5.32, 7.883], [0.003, 10.647, 7.883], [-1.539, 7.958, 9.681], [1.543, 7.994, 9.736], [1.53, 2.666, 9.736], [-1.539, 2.649, 9.763], [-0.036, 5.309, 9.761], [-3.042, 5.308, 9.761], [3.01, 5.339, 9.796], [-6.089, 5.34, 9.796], [1.483, 6.23, 10.352], [-4.562, 6.23, 10.352], [0.006, 3.537, 10.414], [-3.085, 3.537, 10.414], [-0.019, 8.838, 10.401], [3.092, 3.51, 10.401], [-1.539, 6.248, 10.434], [4.612, 6.183, 10.445], [4.612, 4.367, 11.835], [0.237, 7.006, 12.0], [-3.318, 7.008, 12.0], [-3.636, 3.991, 12.433], [0.547, 3.988, 12.433], [-1.547, 2.096, 12.423], [2.519, 5.225, 13.456], [-5.606, 5.229, 13.459], [-1.544, 5.012, 13.461], [-1.543, 7.63, 14.207], [2.468, 7.58, 14.38], [0.593, 2.254, 14.381], [4.606, 5.666, 15.344], [2.608, 3.397, 15.361], [0.455, 8.725, 15.361], [0.433, 5.666, 15.417], [-3.521, 5.667, 15.417], [-1.546, 3.29, 15.424], [2.531, 7.999, 17.33], [0.529, 2.672, 17.33], [-1.545, 7.954, 17.285], [-1.545, 4.938, 17.444], [2.558, 4.924, 17.438], [-5.649, 4.924, 17.438], [4.606, 6.122, 18.274], [-3.6, 6.124, 18.293], [0.509, 6.124, 18.294], [-1.546, 3.126, 19.495], [2.561, 3.116, 19.48], [0.498, 8.443, 19.48], [4.605, 4.324, 20.3], [-3.605, 4.345, 20.304], [0.512, 4.345, 20.304], [0.5, 1.251, 20.429], [-1.547, 6.582, 20.42], [2.559, 6.578, 20.429], [-1.546, 3.654, 22.353], [2.567, 3.622, 22.323], [0.491, 8.95, 22.324], [0.518, 5.836, 22.451], [4.605, 5.858, 22.446], [-3.612, 5.836, 22.452], [0.502, 1.757, 23.273], [-1.546, 7.016, 23.243], [2.556, 7.085, 23.273], [0.498, 4.099, 24.484], [4.605, 3.982, 24.489], [-3.591, 4.1, 24.484]]}}, {"contact_face": "(112)", "contact_strains_percent": [4.9, -4.1], "area_angstrom2": 41.0, "formula": "C45Ga16Sc10Si45", "electron_barrier_eV": 1.3, "hole_barrier_eV": 1.83, "interface_energy_J_per_m2": 1.45, "rough_electron_barrier_at_the_opposite_face_eV": 1.13, "k_mesh": [6, 4, 1], "largest_force_eV_per_angstrom": 0.123, "relaxation_settled": true, "thickest_mixed_layer_angstrom": 0.0, "contact_atoms": 26, "contact_atoms_over_3.6_angstrom_from_the_semiconductors": 15, "structure_from_the_learned_potential": {"lattice_angstrom": [[4.614, 2.664, 0.0], [-6.152, 5.327, 0.0], [1.03, -0.538, 34.37]], "species": ["Ga", "Sc", "Ga", "Ga", "Ga", "Sc", "Sc", "Ga", "Si", "Si", "Si", "Si", "Si", "C", "C", "C", "C", "C", "Si", "Si", "Si", "Si", "Si", "C", "C", "C", "C", "C", "Si", "Si", "Si", "Si", "Si", "C", "C", "C", "C", "C", "Si", "Si", "Si", "Si", "Si", "C", "C", "C", "C", "C", "Si", "Si", "Si", "Si", "Si", "C", "C", "C", "C", "C", "Si", "Si", "Si", "Si", "Si", "C", "C", "C", "C", "C", "Si", "Si", "Si", "Si", "Si", "C", "C", "C", "C", "C", "Si", "Si", "Si", "Si", "Si", "C", "C", "C", "C", "C", "Si", "Si", "Si", "Si", "Si", "C", "C", "C", "C", "C", "Sc", "Sc", "Ga", "Sc", "Ga", "Ga", "Sc", "Ga", "Ga", "Ga", "Ga", "Sc", "Sc", "Ga", "Ga", "Ga", "Ga", "Sc"], "cartesian_positions_angstrom": [[2.12, 2.356, -14.931], [0.476, 5.075, -14.681], [-1.702, 7.016, -14.583], [-2.086, 3.294, -13.01], [0.497, 2.756, -12.895], [-4.372, 5.52, -12.813], [3.208, 3.346, -12.506], [-1.447, 5.845, -12.387], [-1.55, 2.695, -10.466], [1.478, 2.643, -10.45], [-1.483, 7.935, -10.38], [-0.031, 5.383, -10.362], [-3.012, 5.353, -10.32], [3.066, 3.543, -9.889], [-0.018, 3.577, -9.808], [-4.595, 6.216, -9.78], [-3.071, 3.562, -9.779], [-1.526, 6.231, -9.624], [3.07, 3.551, -7.925], [-0.008, 3.558, -7.891], [-3.071, 3.554, -7.866], [-4.604, 6.217, -7.864], [-1.531, 6.22, -7.787], [-0.008, 1.775, -7.294], [1.54, 4.434, -7.284], [3.068, 1.795, -7.25], [-1.536, 4.43, -7.237], [-4.598, 4.45, -7.233], [-0.004, 1.776, -5.367], [-4.605, 4.446, -5.338], [-3.08, 7.114, -5.347], [1.54, 4.436, -5.363], [-1.535, 4.434, -5.341], [1.535, 0.895, -4.726], [-3.074, 3.546, -4.723], [-1.538, 6.218, -4.727], [3.076, 3.557, -4.727], [0.005, 3.548, -4.73], [1.538, 0.888, -2.832], [-3.076, 3.552, -2.832], [-1.538, 6.215, -2.832], [3.076, 3.552, -2.832], [0.0, 3.552, -2.832], [-3.076, 5.327, -2.209], [-1.538, 2.664, -2.209], [0.0, 5.327, -2.209], [0.0, 0.0, -2.209], [1.538, 2.664, -2.209], [-3.076, 5.327, -0.315], [-1.538, 2.664, -0.315], [0.0, 5.327, -0.315], [0.0, 0.0, -0.315], [1.538, 2.664, -0.315], [1.538, 0.888, 0.315], [-3.076, 3.552, 0.315], [-1.538, 6.215, 0.315], [3.076, 3.552, 0.315], [0.0, 3.552, 0.315], [1.538, 0.888, 2.203], [-3.076, 3.552, 2.203], [-1.538, 6.215, 2.203], [3.076, 3.552, 2.203], [0.0, 3.552, 2.203], [0.0, 1.776, 2.826], [-4.614, 4.44, 2.826], [-3.076, 7.103, 2.826], [1.538, 4.44, 2.826], [-1.538, 4.44, 2.826], [-0.001, 1.778, 4.721], [-4.615, 4.437, 4.722], [-3.076, 7.104, 4.719], [1.536, 4.442, 4.721], [-1.54, 4.438, 4.72], [1.54, 0.887, 5.35], [-3.076, 3.552, 5.361], [-1.54, 6.21, 5.354], [3.073, 3.552, 5.353], [-0.001, 3.554, 5.356], [-4.613, 6.215, 7.229], [3.064, 3.553, 7.236], [-1.541, 6.201, 7.238], [0.0, 3.555, 7.242], [-3.072, 3.549, 7.249], [-1.528, 2.662, 7.87], [1.528, 2.66, 7.866], [-1.544, 7.984, 7.827], [0.004, 5.333, 7.873], [-3.084, 5.321, 7.882], [1.515, 2.646, 9.77], [-1.467, 2.632, 9.774], [-1.562, 7.979, 9.684], [0.026, 5.391, 9.777], [-3.113, 5.32, 9.79], [0.02, 3.615, 10.447], [-4.672, 6.194, 10.406], [-3.006, 3.527, 10.451], [3.066, 3.513, 10.398], [-1.564, 6.214, 10.42], [1.577, 4.323, 12.048], [-1.576, 4.454, 11.973], [1.592, 1.212, 12.513], [4.076, 2.316, 12.201], [0.409, 6.806, 13.556], [-0.678, 2.115, 13.567], [2.128, 2.688, 14.803], [-2.257, 5.868, 14.325], [-0.066, 4.499, 14.542], [-0.102, 1.295, 15.903], [-4.074, 5.444, 16.059], [-2.378, 3.178, 15.883], [-1.339, 6.252, 16.982], [0.382, 3.805, 16.948], [2.744, 3.294, 17.497], [-3.445, 4.652, 18.353], [-1.162, 3.843, 18.916], [0.472, 1.353, 18.854]]}, "structure_relaxed_in_r2scan": {"lattice_angstrom": [[4.614, 2.664, 0.0], [-6.152, 5.327, 0.0], [1.256, -0.458, 34.397]], "species": ["Ga", "Sc", "Ga", "Ga", "Ga", "Sc", "Sc", "Ga", "Si", "Si", "Si", "Si", "Si", "C", "C", "C", "C", "C", "Si", "Si", "Si", "Si", "Si", "C", "C", "C", "C", "C", "Si", "Si", "Si", "Si", "Si", "C", "C", "C", "C", "C", "Si", "Si", "Si", "Si", "Si", "C", "C", "C", "C", "C", "Si", "Si", "Si", "Si", "Si", "C", "C", "C", "C", "C", "Si", "Si", "Si", "Si", "Si", "C", "C", "C", "C", "C", "Si", "Si", "Si", "Si", "Si", "C", "C", "C", "C", "C", "Si", "Si", "Si", "Si", "Si", "C", "C", "C", "C", "C", "Si", "Si", "Si", "Si", "Si", "C", "C", "C", "C", "C", "Sc", "Sc", "Ga", "Sc", "Ga", "Ga", "Sc", "Ga", "Ga", "Ga", "Ga", "Sc", "Sc", "Ga", "Ga", "Ga", "Ga", "Sc"], "cartesian_positions_angstrom": [[2.101, 2.353, -14.902], [0.397, 4.799, -14.525], [-1.774, 6.86, -14.57], [-1.812, 3.147, -13.123], [0.62, 2.316, -12.886], [-4.051, 5.227, -13.295], [3.211, 3.17, -12.455], [-1.368, 5.701, -12.405], [-1.556, 2.664, -10.49], [1.466, 2.617, -10.428], [-1.44, 7.92, -10.383], [-0.032, 5.354, -10.374], [-3.024, 5.372, -10.39], [3.071, 3.514, -9.887], [-0.026, 3.554, -9.803], [-4.589, 6.209, -9.733], [-3.075, 3.556, -9.809], [-1.519, 6.211, -9.623], [3.073, 3.528, -7.937], [-0.012, 3.541, -7.898], [-3.072, 3.544, -7.892], [-4.604, 6.203, -7.857], [-1.533, 6.208, -7.795], [-0.012, 1.76, -7.278], [1.539, 4.422, -7.287], [3.07, 1.778, -7.232], [-1.538, 4.417, -7.233], [-4.596, 4.431, -7.224], [-0.008, 1.771, -5.367], [-4.605, 4.438, -5.342], [-3.08, 7.11, -5.347], [1.54, 4.436, -5.372], [-1.538, 4.428, -5.347], [1.534, 0.889, -4.719], [-3.074, 3.544, -4.716], [-1.539, 6.212, -4.72], [3.073, 3.553, -4.72], [0.006, 3.546, -4.727], [1.538, 0.888, -2.832], [-3.076, 3.552, -2.832], [-1.538, 6.215, -2.832], [3.076, 3.552, -2.832], [0.0, 3.552, -2.832], [-3.076, 5.327, -2.209], [-1.538, 2.664, -2.209], [0.0, 5.327, -2.209], [0.0, 0.0, -2.209], [1.538, 2.664, -2.209], [-3.076, 5.327, -0.315], [-1.538, 2.664, -0.315], [0.0, 5.327, -0.315], [0.0, 0.0, -0.315], [1.538, 2.664, -0.315], [1.538, 0.888, 0.315], [-3.076, 3.552, 0.315], [-1.538, 6.215, 0.315], [3.076, 3.552, 0.315], [0.0, 3.552, 0.315], [1.538, 0.888, 2.203], [-3.076, 3.552, 2.203], [-1.538, 6.215, 2.203], [3.076, 3.552, 2.203], [0.0, 3.552, 2.203], [0.0, 1.776, 2.826], [-4.614, 4.44, 2.826], [-3.076, 7.103, 2.826], [1.538, 4.44, 2.826], [-1.538, 4.44, 2.826], [0.0, 1.78, 4.724], [-4.611, 4.441, 4.725], [-3.073, 7.104, 4.722], [1.539, 4.441, 4.722], [-1.539, 4.44, 4.721], [1.54, 0.892, 5.346], [-3.074, 3.552, 5.354], [-1.537, 6.213, 5.35], [3.075, 3.554, 5.347], [0.0, 3.559, 5.35], [-4.609, 6.219, 7.234], [3.071, 3.554, 7.237], [-1.537, 6.209, 7.24], [0.004, 3.56, 7.242], [-3.068, 3.555, 7.249], [-1.524, 2.666, 7.859], [1.53, 2.667, 7.854], [-1.538, 7.988, 7.826], [0.008, 5.34, 7.865], [-3.078, 5.326, 7.874], [1.53, 2.649, 9.761], [-1.467, 2.637, 9.763], [-1.555, 7.983, 9.692], [0.029, 5.376, 9.771], [-3.1, 5.325, 9.787], [0.024, 3.61, 10.438], [-4.662, 6.2, 10.385], [-3.006, 3.523, 10.436], [3.076, 3.517, 10.385], [-1.552, 6.216, 10.421], [1.616, 4.328, 12.051], [-1.578, 4.458, 11.972], [1.658, 1.27, 12.45], [4.164, 2.351, 12.252], [0.534, 6.861, 13.588], [-0.633, 2.115, 13.558], [2.085, 2.558, 14.836], [-2.096, 5.911, 14.392], [0.037, 4.478, 14.518], [-0.088, 1.027, 15.799], [-4.025, 5.327, 16.052], [-2.245, 3.128, 15.728], [-1.35, 6.102, 17.091], [0.513, 3.876, 16.977], [2.839, 3.265, 17.527], [-3.371, 4.376, 18.239], [-1.097, 3.503, 18.791], [0.768, 1.243, 18.71]]}}, {"contact_face": "(001)", "contact_strains_percent": [6.8, -0.5], "area_angstrom2": 57.4, "formula": "C64Ga24Sc17Si63", "electron_barrier_eV": 1.21, "hole_barrier_eV": 1.92, "interface_energy_J_per_m2": 1.54, "rough_electron_barrier_at_the_opposite_face_eV": 1.09, "k_mesh": [4, 4, 1], "largest_force_eV_per_angstrom": 0.081, "relaxation_settled": true, "thickest_mixed_layer_angstrom": 0.0, "contact_atoms": 41, "contact_atoms_over_3.6_angstrom_from_the_semiconductors": 24, "structure_from_the_learned_potential": {"lattice_angstrom": [[6.152, 5.327, 0.0], [-7.689, 2.664, 0.0], [-3.415, 1.543, 36.12]], "species": ["Ga", "Ga", "Ga", "Ga", "Ga", "Ga", "Ga", "Ga", "Sc", "Sc", "Sc", "Sc", "C", "Si", "Si", "Si", "Si", "Si", "Si", "Si", "C", "C", "C", "C", "C", "C", "C", "Si", "Si", "Si", "Si", "Si", "Si", "Si", "C", "C", "C", "C", "C", "C", "C", "Si", "Si", "Si", "Si", "Si", "Si", "Si", "C", "C", "C", "C", "C", "C", "C", "Si", "Si", "Si", "Si", "Si", "Si", "Si", "C", "C", "C", "C", "C", "C", "C", "Si", "Si", "Si", "Si", "Si", "Si", "Si", "C", "C", "C", "C", "C", "C", "C", "Si", "Si", "Si", "Si", "Si", "Si", "Si", "C", "C", "C", "C", "C", "C", "C", "Si", "Si", "Si", "Si", "Si", "Si", "Si", "C", "C", "C", "C", "C", "C", "C", "Si", "Si", "Si", "Si", "Si", "Si", "Si", "C", "C", "C", "C", "C", "C", "C", "Si", "Si", "Si", "Si", "Si", "Si", "Si", "C", "C", "C", "C", "C", "C", "C", "Sc", "Sc", "Sc", "Sc", "Sc", "Ga", "Ga", "Ga", "Ga", "Ga", "Ga", "Ga", "Ga", "Sc", "Sc", "Sc", "Sc", "Ga", "Ga", "Ga", "Ga", "Ga", "Ga", "Ga", "Ga", "Sc", "Sc", "Sc", "Sc"], "cartesian_positions_angstrom": [[-2.798, 5.865, -14.954], [1.763, 4.333, -14.912], [-3.825, 1.843, -14.841], [-0.04, 0.477, -14.842], [-0.576, 4.921, -14.215], [-1.951, 1.068, -13.23], [-5.571, 3.103, -13.071], [2.998, 3.189, -12.718], [0.263, 2.711, -12.772], [-2.726, 3.729, -12.648], [1.541, 5.865, -12.507], [-1.81, 6.734, -12.505], [-0.483, 4.927, -12.231], [-4.639, 2.674, -10.483], [-0.13, 5.233, -10.428], [-1.505, 2.606, -10.409], [-3.128, 5.381, -10.377], [3.136, 5.296, -10.376], [1.591, 2.674, -10.348], [0.02, 0.133, -10.328], [1.499, 6.176, -9.917], [-3.066, 3.557, -9.878], [-1.563, 6.271, -9.802], [0.003, 3.507, -9.736], [-6.099, 3.574, -9.715], [-1.557, 0.901, -9.689], [3.077, 3.568, -9.681], [1.528, 6.206, -7.933], [-3.074, 3.556, -7.912], [-1.55, 6.239, -7.883], [0.007, 3.536, -7.853], [-6.131, 3.556, -7.841], [-1.54, 0.892, -7.828], [3.08, 3.559, -7.819], [-1.542, 4.445, -7.286], [-3.098, 1.783, -7.284], [0.005, 7.094, -7.276], [1.532, 4.451, -7.255], [-4.595, 4.439, -7.244], [0.008, 1.771, -7.23], [4.617, 4.446, -7.227], [0.003, 1.778, -5.34], [1.536, 4.449, -5.351], [-4.607, 4.438, -5.346], [4.617, 4.442, -5.338], [-3.086, 1.781, -5.362], [-1.542, 4.441, -5.364], [0.003, 7.098, -5.36], [-6.148, 3.548, -4.725], [3.073, 3.553, -4.723], [-3.073, 3.551, -4.726], [-1.535, 6.214, -4.726], [-1.543, 0.894, -4.726], [-0.001, 3.558, -4.728], [1.537, 6.22, -4.724], [-6.152, 3.552, -2.832], [3.076, 3.552, -2.832], [-3.076, 3.552, -2.832], [-1.538, 6.215, -2.832], [-1.538, 0.888, -2.832], [0.0, 3.552, -2.832], [1.538, 6.215, -2.832], [-4.614, 2.664, -2.209], [-3.076, 5.327, -2.209], [-1.538, 2.664, -2.209], [0.0, 5.327, -2.209], [0.0, 0.0, -2.209], [1.538, 2.664, -2.209], [3.076, 5.327, -2.209], [-4.614, 2.664, -0.315], [-3.076, 5.327, -0.315], [-1.538, 2.664, -0.315], [0.0, 5.327, -0.315], [0.0, 0.0, -0.315], [1.538, 2.664, -0.315], [3.076, 5.327, -0.315], [-6.152, 3.552, 0.315], [3.076, 3.552, 0.315], [-3.076, 3.552, 0.315], [-1.538, 6.215, 0.315], [-1.538, 0.888, 0.315], [0.0, 3.552, 0.315], [1.538, 6.215, 0.315], [-6.152, 3.552, 2.203], [3.076, 3.552, 2.203], [-3.076, 3.552, 2.203], [-1.538, 6.215, 2.203], [-1.538, 0.888, 2.203], [0.0, 3.552, 2.203], [1.538, 6.215, 2.203], [0.0, 1.776, 2.826], [1.538, 4.44, 2.826], [-4.614, 4.44, 2.826], [4.614, 4.44, 2.826], [-3.076, 1.776, 2.826], [-1.538, 4.44, 2.826], [0.0, 7.103, 2.826], [0.001, 1.772, 4.719], [1.542, 4.438, 4.719], [-4.614, 4.443, 4.719], [4.611, 4.436, 4.72], [-3.079, 1.777, 4.719], [-1.535, 4.44, 4.72], [-0.0, 7.103, 4.723], [-6.148, 3.554, 5.357], [3.075, 3.55, 5.367], [-3.078, 3.557, 5.35], [-1.542, 6.215, 5.357], [-1.543, 0.884, 5.348], [0.007, 3.548, 5.349], [1.538, 6.212, 5.356], [-1.545, 0.88, 7.227], [-3.082, 3.559, 7.229], [0.013, 3.547, 7.228], [1.531, 6.202, 7.241], [-6.137, 3.554, 7.243], [-1.548, 6.22, 7.243], [3.074, 3.546, 7.26], [-1.537, 2.666, 7.81], [0.006, 0.019, 7.844], [-0.021, 5.316, 7.848], [-4.599, 2.645, 7.857], [3.072, 5.316, 7.884], [-3.083, 5.33, 7.896], [1.545, 2.661, 7.903], [-1.531, 2.671, 9.661], [0.03, 0.087, 9.731], [-0.075, 5.285, 9.742], [-4.541, 2.613, 9.757], [3.022, 5.362, 9.784], [-3.034, 5.322, 9.81], [1.541, 2.615, 9.825], [-1.555, 0.944, 10.396], [1.454, 6.14, 10.403], [-1.549, 6.316, 10.392], [-6.046, 3.508, 10.422], [-3.028, 3.531, 10.427], [-0.027, 3.518, 10.437], [3.074, 3.548, 10.542], [0.021, 7.059, 11.909], [4.604, 4.646, 11.924], [1.392, 4.289, 12.173], [-1.571, 2.667, 12.21], [-4.359, 4.337, 12.234], [0.699, 1.57, 13.217], [-1.89, 5.102, 13.337], [-3.743, 1.461, 13.503], [-1.562, 7.361, 14.181], [3.543, 3.775, 14.542], [0.287, 5.374, 14.667], [-5.358, 2.914, 14.838], [-1.571, 1.266, 14.84], [1.092, 2.733, 15.807], [-2.764, 3.809, 15.732], [2.247, 5.952, 16.659], [-1.598, 7.276, 16.807], [3.537, 3.396, 17.216], [-0.36, 4.715, 17.215], [-1.291, 1.915, 17.305], [-5.155, 3.286, 17.349], [-3.196, 2.56, 18.775], [0.58, 1.276, 18.814], [1.543, 3.964, 18.715], [-2.286, 5.261, 18.768], [4.163, 5.287, 19.501], [0.336, 6.633, 19.379], [-0.857, 3.253, 20.464], [-4.71, 4.504, 20.232]]}, "structure_relaxed_in_r2scan": {"lattice_angstrom": [[6.152, 5.327, 0.0], [-7.689, 2.664, 0.0], [-3.405, 1.531, 36.189]], "species": ["Ga", "Ga", "Ga", "Ga", "Ga", "Ga", "Ga", "Ga", "Sc", "Sc", "Sc", "Sc", "C", "Si", "Si", "Si", "Si", "Si", "Si", "Si", "C", "C", "C", "C", "C", "C", "C", "Si", "Si", "Si", "Si", "Si", "Si", "Si", "C", "C", "C", "C", "C", "C", "C", "Si", "Si", "Si", "Si", "Si", "Si", "Si", "C", "C", "C", "C", "C", "C", "C", "Si", "Si", "Si", "Si", "Si", "Si", "Si", "C", "C", "C", "C", "C", "C", "C", "Si", "Si", "Si", "Si", "Si", "Si", "Si", "C", "C", "C", "C", "C", "C", "C", "Si", "Si", "Si", "Si", "Si", "Si", "Si", "C", "C", "C", "C", "C", "C", "C", "Si", "Si", "Si", "Si", "Si", "Si", "Si", "C", "C", "C", "C", "C", "C", "C", "Si", "Si", "Si", "Si", "Si", "Si", "Si", "C", "C", "C", "C", "C", "C", "C", "Si", "Si", "Si", "Si", "Si", "Si", "Si", "C", "C", "C", "C", "C", "C", "C", "Sc", "Sc", "Sc", "Sc", "Sc", "Ga", "Ga", "Ga", "Ga", "Ga", "Ga", "Ga", "Ga", "Sc", "Sc", "Sc", "Sc", "Ga", "Ga", "Ga", "Ga", "Ga", "Ga", "Ga", "Ga", "Sc", "Sc", "Sc", "Sc"], "cartesian_positions_angstrom": [[-2.777, 5.815, -14.958], [1.723, 4.318, -14.887], [-3.852, 1.814, -14.86], [-0.046, 0.433, -14.864], [-0.61, 4.829, -14.184], [-1.983, 1.029, -13.358], [-5.589, 3.03, -13.167], [2.98, 3.135, -12.811], [0.245, 2.641, -12.793], [-2.738, 3.716, -12.606], [1.514, 5.851, -12.448], [-1.822, 6.737, -12.504], [-0.523, 4.904, -12.216], [-4.639, 2.681, -10.482], [-0.146, 5.227, -10.414], [-1.478, 2.621, -10.409], [-3.126, 5.375, -10.353], [3.152, 5.286, -10.389], [1.58, 2.697, -10.376], [0.025, 0.145, -10.372], [1.496, 6.177, -9.925], [-3.061, 3.553, -9.864], [-1.563, 6.27, -9.785], [0.006, 3.533, -9.692], [-6.099, 3.584, -9.725], [-1.548, 0.906, -9.696], [3.078, 3.564, -9.673], [1.528, 6.205, -7.939], [-3.07, 3.557, -7.909], [-1.547, 6.239, -7.88], [0.008, 3.543, -7.838], [-6.129, 3.56, -7.855], [-1.537, 0.896, -7.84], [3.081, 3.56, -7.821], [-1.542, 4.448, -7.266], [-3.096, 1.783, -7.283], [0.008, 7.1, -7.271], [1.539, 4.454, -7.242], [-4.594, 4.44, -7.238], [0.011, 1.773, -7.225], [4.619, 4.45, -7.224], [0.004, 1.776, -5.341], [1.539, 4.45, -5.348], [-4.605, 4.438, -5.346], [4.618, 4.444, -5.34], [-3.086, 1.781, -5.365], [-1.542, 4.442, -5.358], [0.005, 7.1, -5.361], [-6.147, 3.548, -4.722], [3.076, 3.554, -4.72], [-3.072, 3.55, -4.722], [-1.534, 6.216, -4.723], [-1.543, 0.894, -4.724], [0.0, 3.556, -4.724], [1.539, 6.22, -4.722], [-6.152, 3.552, -2.832], [3.076, 3.552, -2.832], [-3.076, 3.552, -2.832], [-1.538, 6.215, -2.832], [-1.538, 0.888, -2.832], [0.0, 3.552, -2.832], [1.538, 6.215, -2.832], [-4.614, 2.664, -2.209], [-3.076, 5.327, -2.209], [-1.538, 2.664, -2.209], [0.0, 5.327, -2.209], [0.0, 0.0, -2.209], [1.538, 2.664, -2.209], [3.076, 5.327, -2.209], [-4.614, 2.664, -0.315], [-3.076, 5.327, -0.315], [-1.538, 2.664, -0.315], [0.0, 5.327, -0.315], [0.0, 0.0, -0.315], [1.538, 2.664, -0.315], [3.076, 5.327, -0.315], [-6.152, 3.552, 0.315], [3.076, 3.552, 0.315], [-3.076, 3.552, 0.315], [-1.538, 6.215, 0.315], [-1.538, 0.888, 0.315], [0.0, 3.552, 0.315], [1.538, 6.215, 0.315], [-6.152, 3.552, 2.203], [3.076, 3.552, 2.203], [-3.076, 3.552, 2.203], [-1.538, 6.215, 2.203], [-1.538, 0.888, 2.203], [0.0, 3.552, 2.203], [1.538, 6.215, 2.203], [0.0, 1.776, 2.826], [1.538, 4.44, 2.826], [-4.614, 4.44, 2.826], [4.614, 4.44, 2.826], [-3.076, 1.776, 2.826], [-1.538, 4.44, 2.826], [0.0, 7.103, 2.826], [0.003, 1.776, 4.719], [1.542, 4.44, 4.718], [-4.612, 4.445, 4.718], [4.612, 4.44, 4.719], [-3.077, 1.78, 4.719], [-1.534, 4.443, 4.72], [0.001, 7.106, 4.723], [-6.145, 3.558, 5.353], [3.076, 3.553, 5.362], [-3.074, 3.56, 5.348], [-1.541, 6.22, 5.352], [-1.54, 0.889, 5.346], [0.008, 3.551, 5.346], [1.539, 6.214, 5.349], [-1.539, 0.891, 7.228], [-3.074, 3.564, 7.232], [0.012, 3.553, 7.23], [1.535, 6.21, 7.236], [-6.134, 3.562, 7.242], [-1.545, 6.225, 7.241], [3.077, 3.552, 7.257], [-1.532, 2.672, 7.823], [0.01, 0.024, 7.838], [-0.016, 5.326, 7.84], [-4.597, 2.653, 7.847], [3.077, 5.325, 7.873], [-3.079, 5.338, 7.889], [1.547, 2.67, 7.899], [-1.53, 2.681, 9.685], [0.031, 0.08, 9.72], [-0.052, 5.298, 9.729], [-4.544, 2.633, 9.744], [3.04, 5.366, 9.771], [-3.04, 5.318, 9.804], [1.54, 2.629, 9.822], [-1.543, 0.94, 10.393], [1.476, 6.158, 10.385], [-1.54, 6.309, 10.384], [-6.058, 3.515, 10.404], [-3.037, 3.541, 10.414], [-0.019, 3.543, 10.436], [3.082, 3.56, 10.526], [0.04, 7.074, 11.888], [4.619, 4.623, 11.904], [1.425, 4.318, 12.15], [-1.574, 2.727, 12.26], [-4.372, 4.332, 12.286], [0.728, 1.647, 13.296], [-2.01, 5.121, 13.49], [-3.756, 1.514, 13.592], [-1.544, 7.394, 14.2], [3.423, 3.798, 14.527], [0.246, 5.232, 14.653], [-5.388, 2.93, 14.904], [-1.562, 1.276, 14.856], [1.103, 2.69, 15.967], [-2.818, 3.783, 15.821], [2.231, 5.909, 16.639], [-1.604, 7.216, 16.825], [3.544, 3.381, 17.271], [-0.376, 4.668, 17.31], [-1.333, 1.817, 17.358], [-5.185, 3.179, 17.441], [-3.212, 2.49, 18.821], [0.549, 1.208, 18.869], [1.556, 3.945, 18.77], [-2.291, 5.255, 18.836], [4.14, 5.233, 19.588], [0.327, 6.578, 19.469], [-0.855, 3.259, 20.44], [-4.694, 4.491, 20.232]]}}], "notes_on_the_results": {"notes": ["the search could add or remove atoms at the chemical potentials given, as if from a reservoir, and the interface energy includes what that gained; had the two crystals been their only source, with pure elements left over, the same cells would give 2.02 J/m², or less if those elements reacted in turn"]}, "run_times": ["structure search with the learned potential PET-MAD, 5 runs (116 to 207 atoms): 438 to 762 s each on 16 vCPUs (AMD EPYC, Intel Xeon).", "r²SCAN relaxation in our DFT code, 4 runs (116 to 207 atoms): 113 to 264 s each on 16 vCPUs (AMD EPYC).", "r²SCAN single point in our DFT code (166 atoms): 1,037 s on 16 vCPUs (AMD EPYC).", "r²SCAN single point in our DFT code, 3 runs (116 to 207 atoms): 141 to 281 s each on 16 vCPUs (AMD EPYC, Intel Xeon)."]}